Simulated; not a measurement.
{"material": "amorphous Hf₆₁Zr₂₁La₁₈ oxide", "nominal_atomic_percent": {"Hf": 20.96, "La": 6.19, "O": 65.64, "Zr": 7.22}, "how_its_cells_were_made": "The learned potential PET-MAD-S 1.6 cooled 6 melts of about 99 atoms (starting temperature 4300 to 4500 K) at 94 to 99 K/ps, with its pressure corrected to DFT's, to 45% of their starting temperature, and then to 300 K in a few ps. VASP, in r²SCAN+rVV10 without spin, then relaxed each glass's atoms and volume at 0 K. Springs kept the hot anions from pairing. So fast a quench leaves more disorder than a real glass has, and the composition may really crystallise or unmix.", "cell": "Number 5 of 6. One cell's values scatter about the glass's.", "atoms_in_the_cell": {"Hf": 21, "La": 6, "O": 65, "Zr": 7}, "structure": {"method": "A learned potential's quench, last relaxed in r²SCAN+rVV10 by our DFT code.", "cubic_cell_side_angstrom": 10.938, "positions_angstrom": {"Hf": [[1.12, 6.53, 7.8], [3.1, 9.99, 2.81], [8.34, 3.35, 5.39], [10.72, 10.29, 1.84], [10.38, 5.07, 2.9], [4.86, 7.19, 3.27], [3.52, 10.53, 8.59], [9.05, 10.78, 4.58], [4.95, 3.13, 7.83], [8.86, 8.43, 7.44], [8.12, 3.6, 9.31], [6.55, 4.39, 2.68], [6.98, 10.03, 2.08], [3.99, 7.43, 6.53], [10.77, 5.08, 10.34], [4.49, 5.93, 9.36], [3.24, 4.65, 5.13], [6.34, 8.61, 9.37], [1.95, 3.06, 8.15], [6.62, 5.58, 6.82], [0.94, 2.07, 0.42]], "La": [[3.16, 4.28, 1.66], [5.17, 1.48, 0.26], [0.81, 2.06, 4.28], [4.95, 1.68, 4.35], [7.93, 6.74, 0.56], [7.25, 0.66, 7.78]], "O": [[6.13, 3.0, 6.17], [0.75, 8.73, 1.13], [8.97, 9.57, 2.65], [3.74, 1.59, 8.62], [4.73, 5.02, 3.72], [1.36, 4.0, 0.13], [8.38, 8.99, 5.32], [8.36, 5.7, 2.76], [10.32, 5.97, 1.1], [3.56, 4.12, 9.02], [9.89, 0.93, 3.15], [1.94, 8.03, 6.31], [3.45, 8.12, 2.0], [10.25, 0.71, 0.53], [7.48, 3.76, 0.81], [4.88, 10.8, 2.12], [5.83, 6.97, 10.39], [9.37, 10.34, 7.74], [5.8, 7.33, 5.38], [3.98, 9.43, 6.96], [10.84, 3.14, 2.16], [6.39, 2.31, 9.2], [3.06, 6.95, 8.33], [10.6, 7.58, 7.15], [7.19, 5.09, 4.83], [3.32, 6.77, 4.64], [5.88, 6.11, 1.86], [5.56, 0.35, 6.14], [0.69, 2.34, 6.71], [4.38, 9.16, 4.25], [5.44, 10.47, 9.37], [1.52, 0.37, 2.16], [6.72, 8.21, 3.25], [1.47, 9.03, 3.91], [0.03, 10.84, 5.51], [8.24, 8.08, 9.29], [8.86, 5.42, 9.69], [1.6, 5.49, 6.02], [9.11, 1.99, 8.51], [9.76, 3.19, 10.72], [8.18, 4.17, 7.26], [3.31, 6.12, 0.08], [5.19, 2.96, 2.13], [1.42, 5.55, 3.2], [2.87, 0.35, 4.54], [2.94, 9.41, 10.11], [10.07, 3.93, 4.64], [10.16, 6.82, 4.17], [6.96, 9.05, 0.41], [7.43, 0.86, 1.2], [2.83, 3.14, 3.85], [5.55, 7.18, 7.95], [4.54, 5.28, 6.62], [6.12, 4.71, 8.68], [6.87, 9.28, 7.37], [7.0, 10.88, 4.05], [1.65, 10.69, 7.68], [0.79, 6.89, 9.81], [2.94, 2.07, 0.67], [8.69, 1.4, 5.81], [7.81, 2.88, 3.38], [0.7, 4.63, 8.44], [8.16, 6.77, 6.46], [3.28, 3.06, 6.51], [0.96, 1.73, 9.33]], "Zr": [[6.11, 9.51, 5.4], [8.84, 2.27, 1.5], [10.68, 0.92, 7.76], [1.91, 10.02, 5.79], [2.19, 7.84, 0.11], [8.11, 7.02, 4.4], [1.19, 7.1, 4.55]]}}, "density": {"method": "The volume that VASP's r²SCAN+rVV10 gave after the learned potential's quench.", "known_error": "It was 4% from the measured density (root mean square) in 45 oxide glasses and dense films.", "g_per_cm3": 7.94}, "thermal_conductivity": {"method": "Calculated by the harmonic theory of Allen and Feldman, in r²SCAN+rVV10 without spin, by our plane-wave PAW DFT code. That relaxed the cell's atoms again at its volume, to 0.003 eV/Å, and found its force constants by perturbation theory, at 500 eV and Γ. They were interpolated to 4×4×4 wavevectors, with the long-ranged forces of the Born charges. A mode's diffusivity sums its couplings to the others by the heat flux, and we gave that sum's delta function a Gaussian's standard deviation of 1.1 meV, which is four spacings of the lower half of the modes. The modes have Bose–Einstein statistics, and the structure is frozen at every temperature. Anharmonicity, the long free paths of sound waves, any electrons' heat and a film's interfaces are left out.", "known_error": "It usually reads low, and it failed its check on films. For about 55 bulk oxide glasses at room temperature, it gave a median 0.8 of the measured value, and 0.65 to 1.1 for eight in ten. About a quarter of those were measured as diffusivities, which we multiplied by our own heat capacities. For 19 oxide and nitride films the median was 0.8 too, but that range was 0.5 to 1.6, and it predicted the changes between one laboratory's films no better than assuming none. In–Zn and In–Ga–Zn oxides read 0.45 to 0.75, and no oxide of Hf or Zr could be checked. Other temperatures are nearly unchecked, and the cold values can be much lower still, as Si₃N₄'s was at 100 K.", "at_300_k_w_per_m_k": 0.8, "along_x_y_and_z_at_300_k_w_per_m_k": [0.869, 0.776, 0.755], "by_temperature_w_per_m_k": {"100 K": 0.411, "150 K": 0.56, "200 K": 0.669, "250 K": 0.746, "300 K": 0.8, "400 K": 0.867, "500 K": 0.903, "600 K": 0.925}}, "dielectric_response": {"method": "Perturbation theory in r²SCAN+rVV10 by our DFT code, on a shifted 2×2×2 mesh, with the ions' part from the harmonic modes at Γ. One soft mode can dominate that part in a cell.", "known_error": "These weren't themselves checked against measurements. In 356 oxide cells both constants were a median 2% above those of a method in VASP, whose static constant erred by about 25% against measured oxides. That one was 1.6 to 1.8 times too high for five of nine films with much La or Zr, and only 0.4 to 0.6 of the four highest measured constants, those of Nb₂O₅, SrTa₂O₆, LaLuO₃ and a bismuth borate.", "electronic_dielectric_constant": 4.38, "static_dielectric_constant": 24.5, "mean_born_charges_e": {"Hf": 4.94, "La": 4.29, "O": -2.53, "Zr": 5.04}}, "run_times": ["r²SCAN+rVV10 relaxation, perturbation theory with a field and Allen–Feldman sums in our DFT code (99 atoms): 933 s on 16 vCPUs (AMD EPYC)."]}